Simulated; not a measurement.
{"formula": "Nb14MoRh", "space_group": "P4/mmm", "property": "orbital make-up of the electronic states", "method": {"name": "r²SCAN, with Löwdin's projections of the states", "program": "our DFT code", "known_error": "In our tests on 61 crystals, our DFT code and VASP agreed within 0.05 eV on a centre and 1 point on a share nine times in ten, but another choice of orbitals often changes a share by 10 to 60% of itself, and typically moves a centre by 0.1 eV, or by 0.3 for an early metal's d and 0.7 for a metal's p."}, "notes": ["Our DFT code projects the states on free atoms' orbitals, made orthogonal by Löwdin's method, and our own script averages over energy, so counts and shares are approximate.", "A shell's centre is the mean energy of the middle 80% of its filled states, over all its element's atoms, and its marks are the means around their 10% and 90% points. Its count includes its share of the bonds, so a formally empty shell has one too.", "Energies are from the Fermi level, and states are counted down to −12 eV, or −17 for Nb 4d and Mo 4d. A shell may have gaps between its marks, so its centre is a mean and needn't be a level. Weight in a distant band can pull a mark far out, and the centre too.", "Densities of states are of both spins, and are converged to about 5%, except beside narrow peaks and in dips. Those at the Fermi level are averaged over about 0.1 eV, so beside a steep edge they take in its tail.", "The rest of the states lies in shells that aren't named, such as most elements' outer s, or in no orbital, as between the atoms. Most metals' empty p shells aren't projected on, so their neighbours' counts and shares take in part of that weight."], "values": {"filled_shells": {"Nb 4d": {"electrons_per_atom": 4.2, "centre_eV": -1.76, "lower_mark_eV": -3.5, "upper_mark_eV": -0.3}, "Mo 4d": {"electrons_per_atom": 5.2, "centre_eV": -1.95, "lower_mark_eV": -3.4, "upper_mark_eV": -0.5}, "Rh 4d": {"electrons_per_atom": 8.1, "centre_eV": -3.05, "lower_mark_eV": -3.9, "upper_mark_eV": -1.3}}, "states_at_the_fermi_level_per_eV_per_atom": 0.97, "mean_states_per_eV_per_atom_in_ranges_from_the_fermi_level": {"−1.5 to 0 eV": 1.35, "−0.3 to 0 eV": 1.29, "0 to 0.3 eV": 0.8, "0 to 1.5 eV": 0.66}, "shares_at_the_fermi_level_percent": {"Nb 4d": 78, "Mo 4d": 5, "Rh 4d": 2, "the rest": 15}, "states_at_the_fermi_level_per_eV_per_atom_of_its_element": {"Nb 4d": 0.86, "Mo 4d": 0.73, "Rh 4d": 0.38}}, "structure": {"cell": {"a": 6.529, "c": 6.565}, "sites": [["Nb", "1a", 0, 0, 0], ["Nb", "1c", 0.5, 0.5, 0], ["Nb", "2e", 0, 0.5, 0.5], ["Nb", "2f", 0, 0.5, 0], ["Nb", "8r", 0.2491, 0.2491, 0.254], ["Mo", "1b", 0, 0, 0.5], ["Rh", "1d", 0.5, 0.5, 0.5]], "relaxed_in": "r²SCAN", "starting_structure": "a calculated one from the Alexandria database"}, "ground_state": {"method": "r²SCAN", "program": "our DFT code", "energy_above_hull_meV_per_atom": 3, "magnetic_order": "none"}, "notes_on_the_results": {"notes": ["Within 1.5 eV of the Fermi level the density of states, per eV and atom and averaged over about 0.1 eV, is highest (1.65) at −0.35 eV. It stays above half of that from −2.23 to +0.13 eV, which reaches beyond those 1.5 eV. Within 1.5 eV of the Fermi level it is lowest (0.47) at +0.65 eV."]}, "run_times": {"this_property": ["Our DFT code, r²SCAN single point with density of states (16 atoms, 6×6×6 k-mesh, 10×10×10 k-mesh for the density of states): 32 s on 16 vCPUs (AMD EPYC)."]}}